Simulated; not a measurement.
{"material": "amorphous Ca₀.₇Si₀.₃O₀.₉₅N₀.₂₄ on GaN", "family": "amorphous insulators on GaN and silicon carbide", "design": {"channel": "GaN", "host": "Ca", "guest": "Si", "share": 0.3, "nitrogen": 0.2}, "what": "one periodic stack of amorphous Ca₀.₇Si₀.₃O₀.₉₅N₀.₂₄ and GaN(0001), with two interfaces", "formula": "Ca40Ga120H18N136O59Si17", "method": "Quenched from the melt with the learned potential PET-MAD, and partly relaxed in r²SCAN with the channel's inner planes held. The barriers use this stack's line-up, HSE06 edges for the channel, and dielectric-dependent PBE0 edges for the vibrating glass. The channel is two mirrored halves, whose backs are capped with hydrogen and face each other across a gap.", "check_against_measurements": {"summary": "Barriers for holes were compared with 18 photoemission values from three groups, mostly of simple oxides on GaN. A change of insulator within one group's values was 0.63 eV off, against 1.03 eV for predicting no change, but among the metal oxides alone it was hardly better than predicting no change. Barriers for electrons failed the same check (1.6 eV off, no better than no change), and oxynitrides, the interface's own dipole and the other properties are unchecked.", "properties": {"barrier for holes": {"bar": "missed, with an error in a change of 0.63 eV, where 0.5 was allowed and predicting no change gives 1.03", "least_change_taken_as_resolved": "0.65 eV"}}, "failed": {"barrier for electrons": "an error in a change of 1.63 eV, against a bar of 0.50 and 1.60 for predicting no change"}}, "known_limit": "Against 12 measured cases on GaN and SiC, ten of this method's conduction edges were within about 0.8 eV, as often high as low. MgO's was about 3 eV too low, and that of an oxide of Al and Ti 1.5 eV too high. So a change in the barrier for electrons between insulators was no better than predicting none.", "caveats": ["By our own rule, a cell is partly crystallised if its cations' strongest Bragg peak is over half a perfect crystal's. Glassy ones have 0.15 to 0.4 of it, and some lie between.", "The hybrid's gaps of these glasses can miss those of real films by about 2 eV either way. Silica's is 9.9 eV against a measured 8.9 (Afanas'ev and Stesmans, 2000), and MgO's barriers on GaN are 2.3 eV for holes and 0.1 for electrons, against a measured 1.2 and 2.8 (Supardan and colleagues, 2019)."], "quench_ps": 13.8, "partly_crystallised": false, "strongest_bragg_peak_of_the_cations": 0.375, "barriers_ev": {"electrons": 1.647, "holes": 0.012}, "r2scan_gap_at_one_k_point_ev": 1.511, "largest_force_left_ev_angstrom": 0.264, "structure_from_learned_potential": {"lattice_angstrom": [[9.567, 5.524, 0.0], [-9.567, 5.524, 0.0], [0.0, 0.0, 49.433]], "sites_fractional": [["Ga", 0.9998, 0.5008, 0.5674], ["Ga", 0.1661, 0.8321, 0.5639], ["Ga", 0.0016, 0.0002, 0.5677], ["Ga", 0.1656, 0.331, 0.5596], ["Ga", 0.3314, 0.6643, 0.5643], ["Ga", 0.3346, 0.1657, 0.5701], ["Ga", 0.5004, 0.4957, 0.567], ["Ga", 0.6787, 0.8356, 0.5669], ["Ga", 0.501, 0.0022, 0.5695], ["Ga", 0.6599, 0.3319, 0.5727], ["Ga", 0.8353, 0.6655, 0.5702], ["Ga", 0.8274, 0.168, 0.5695], ["N", 0.1652, 0.6628, 0.5526], ["N", 0.3352, 0.0005, 0.5547], ["N", 0.1672, 0.1647, 0.5547], ["N", 0.334, 0.4986, 0.5537], ["N", 0.5048, 0.8329, 0.5564], ["N", 0.4985, 0.3302, 0.5544], ["N", 0.667, 0.6641, 0.555], ["N", 0.8376, 0.0063, 0.5547], ["N", 0.6634, 0.1688, 0.5555], ["N", 0.8309, 0.4965, 0.5565], ["N", 0.9993, 0.834, 0.554], ["N", 0.9985, 0.3331, 0.5551], ["Ga", 0.1657, 0.6658, 0.5138], ["Ga", 0.3349, 0.0013, 0.5153], ["Ga", 0.1673, 0.1637, 0.5144], ["Ga", 0.3357, 0.5012, 0.5136], ["Ga", 0.502, 0.8351, 0.5155], ["Ga", 0.5006, 0.3321, 0.5156], ["Ga", 0.6673, 0.6662, 0.5153], ["Ga", 0.8342, 0.0016, 0.5152], ["Ga", 0.6657, 0.1679, 0.5161], ["Ga", 0.8312, 0.4989, 0.5163], ["Ga", 0.9987, 0.8327, 0.5149], ["Ga", 0.9972, 0.3331, 0.5145], ["N", 0.0, 0.5, 0.5021], ["N", 0.1667, 0.8333, 0.5021], ["N", 0.0, 0.0, 0.5021], ["N", 0.1667, 0.3333, 0.5021], ["N", 0.3333, 0.6667, 0.5021], ["N", 0.3333, 0.1667, 0.5021], ["N", 0.5, 0.5, 0.5021], ["N", 0.6667, 0.8333, 0.5021], ["N", 0.5, 0.0, 0.5021], ["N", 0.6667, 0.3333, 0.5021], ["N", 0.8333, 0.6667, 0.5021], ["N", 0.8333, 0.1667, 0.5021], ["Ga", 0.0, 0.5, 0.4625], ["Ga", 0.1667, 0.8333, 0.4625], ["Ga", 0.0, 0.0, 0.4625], ["Ga", 0.1667, 0.3333, 0.4625], ["Ga", 0.3333, 0.6667, 0.4625], ["Ga", 0.3333, 0.1667, 0.4625], ["Ga", 0.5, 0.5, 0.4625], ["Ga", 0.6667, 0.8333, 0.4625], ["Ga", 0.5, 0.0, 0.4625], ["Ga", 0.6667, 0.3333, 0.4625], ["Ga", 0.8333, 0.6667, 0.4625], ["Ga", 0.8333, 0.1667, 0.4625], ["N", 0.1667, 0.6667, 0.4496], ["N", 0.3333, 1.0, 0.4496], ["N", 0.1667, 0.1667, 0.4496], ["N", 0.3333, 0.5, 0.4496], ["N", 0.5, 0.8333, 0.4496], ["N", 0.5, 0.3333, 0.4496], ["N", 0.6667, 0.6667, 0.4496], ["N", 0.8333, 1.0, 0.4496], ["N", 0.6667, 0.1667, 0.4496], ["N", 0.8333, 0.5, 0.4496], ["N", 0.0, 0.8333, 0.4496], ["N", 1.0, 0.3333, 0.4496], ["Ga", 0.1667, 0.6667, 0.41], ["Ga", 0.3333, 1.0, 0.41], ["Ga", 0.1667, 0.1667, 0.41], ["Ga", 0.3333, 0.5, 0.41], ["Ga", 0.5, 0.8333, 0.41], ["Ga", 0.5, 0.3333, 0.41], ["Ga", 0.6667, 0.6667, 0.41], ["Ga", 0.8333, 1.0, 0.41], ["Ga", 0.6667, 0.1667, 0.41], ["Ga", 0.8333, 0.5, 0.41], ["Ga", 0.0, 0.8333, 0.41], ["Ga", 1.0, 0.3333, 0.41], ["N", 0.0, 0.5, 0.397], ["N", 0.1667, 0.8333, 0.397], ["N", 0.0, 0.0, 0.397], ["N", 0.1667, 0.3333, 0.397], ["N", 0.3333, 0.6667, 0.397], ["N", 0.3333, 0.1667, 0.397], ["N", 0.5, 0.5, 0.397], ["N", 0.6667, 0.8333, 0.397], ["N", 0.5, 0.0, 0.397], ["N", 0.6667, 0.3333, 0.397], ["N", 0.8333, 0.6667, 0.397], ["N", 0.8333, 0.1667, 0.397], ["Ga", 0.0, 0.5, 0.3574], ["Ga", 0.1667, 0.8333, 0.3574], ["Ga", 0.0, 0.0, 0.3574], ["Ga", 0.1667, 0.3333, 0.3574], ["Ga", 0.3333, 0.6667, 0.3574], ["Ga", 0.3333, 0.1667, 0.3574], ["Ga", 0.5, 0.5, 0.3574], ["Ga", 0.6667, 0.8333, 0.3574], ["Ga", 0.5, 0.0, 0.3574], ["Ga", 0.6667, 0.3333, 0.3574], ["Ga", 0.8333, 0.6667, 0.3574], ["Ga", 0.8333, 0.1667, 0.3574], ["N", 0.1667, 0.6667, 0.3445], ["N", 0.3333, 1.0, 0.3445], ["N", 0.1667, 0.1667, 0.3445], ["N", 0.3333, 0.5, 0.3445], ["N", 0.5, 0.8333, 0.3445], ["N", 0.5, 0.3333, 0.3445], ["N", 0.6667, 0.6667, 0.3445], ["N", 0.8333, 1.0, 0.3445], ["N", 0.6667, 0.1667, 0.3445], ["N", 0.8333, 0.5, 0.3445], ["N", 0.0, 0.8333, 0.3445], ["N", 1.0, 0.3333, 0.3445], ["H", 0.3333, 1.0, 0.3238], ["H", 0.1667, 0.1667, 0.3238], ["H", 0.3333, 0.5, 0.3238], ["H", 0.5, 0.8333, 0.3238], ["H", 0.6667, 0.6667, 0.3238], ["H", 0.6667, 0.1667, 0.3238], ["H", 0.8333, 0.5, 0.3238], ["H", 0.0, 0.8333, 0.3238], ["H", 1.0, 0.3333, 0.3238], ["Ga", 0.9863, 0.4872, 0.9998], ["Ga", 0.1737, 0.8348, 0.9931], ["Ga", 0.0035, 0.0039, 0.0052], ["Ga", 0.1705, 0.3315, 0.9975], ["Ga", 0.3325, 0.6639, 0.9985], ["Ga", 0.3506, 0.1745, 0.9975], ["Ga", 0.5086, 0.5022, 0.0068], ["Ga", 0.6674, 0.838, 0.9985], ["Ga", 0.4973, 0.9952, 0.002], ["Ga", 0.6913, 0.3379, 0.0008], ["Ga", 0.8358, 0.6639, 0.9999], ["Ga", 0.8395, 0.1935, 0.9988], ["N", 0.1621, 0.6624, 0.0102], ["N", 0.3315, 0.0006, 0.0121], ["N", 0.1769, 0.1687, 0.0116], ["N", 0.3376, 0.499, 0.0117], ["N", 0.4984, 0.8277, 0.0134], ["N", 0.5162, 0.3385, 0.0132], ["N", 0.6726, 0.674, 0.0131], ["N", 0.8374, 0.0121, 0.0107], ["N", 0.6629, 0.1604, 0.0143], ["N", 0.8388, 0.5081, 0.0163], ["N", 0.0054, 0.8356, 0.0104], ["N", 0.0135, 0.3365, 0.0142], ["Ga", 0.1652, 0.6663, 0.0508], ["Ga", 0.3319, 0.9993, 0.0516], ["Ga", 0.1699, 0.1691, 0.0522], ["Ga", 0.3318, 0.5002, 0.0525], ["Ga", 0.4994, 0.8321, 0.0525], ["Ga", 0.5021, 0.3319, 0.053], ["Ga", 0.6693, 0.6694, 0.0531], ["Ga", 0.8325, 0.0023, 0.0521], ["Ga", 0.6661, 0.1656, 0.0531], ["Ga", 0.834, 0.5006, 0.054], ["Ga", 0.0019, 0.8319, 0.0518], ["Ga", 0.0016, 0.3339, 0.0528], ["N", 0.0, 0.5, 0.0655], ["N", 0.1667, 0.8333, 0.0655], ["N", 0.0, 0.0, 0.0655], ["N", 0.1667, 0.3333, 0.0655], ["N", 0.3333, 0.6667, 0.0655], ["N", 0.3333, 0.1667, 0.0655], ["N", 0.5, 0.5, 0.0655], ["N", 0.6667, 0.8333, 0.0655], ["N", 0.5, 0.0, 0.0655], ["N", 0.6667, 0.3333, 0.0655], ["N", 0.8333, 0.6667, 0.0655], ["N", 0.8333, 0.1667, 0.0655], ["Ga", 0.0, 0.5, 0.1051], ["Ga", 0.1667, 0.8333, 0.1051], ["Ga", 0.0, 0.0, 0.1051], ["Ga", 0.1667, 0.3333, 0.1051], ["Ga", 0.3333, 0.6667, 0.1051], ["Ga", 0.3333, 0.1667, 0.1051], ["Ga", 0.5, 0.5, 0.1051], ["Ga", 0.6667, 0.8333, 0.1051], ["Ga", 0.5, 0.0, 0.1051], ["Ga", 0.6667, 0.3333, 0.1051], ["Ga", 0.8333, 0.6667, 0.1051], ["Ga", 0.8333, 0.1667, 0.1051], ["N", 0.1667, 0.6667, 0.118], ["N", 0.3333, 1.0, 0.118], ["N", 0.1667, 0.1667, 0.118], ["N", 0.3333, 0.5, 0.118], ["N", 0.5, 0.8333, 0.118], ["N", 0.5, 0.3333, 0.118], ["N", 0.6667, 0.6667, 0.118], ["N", 0.8333, 1.0, 0.118], ["N", 0.6667, 0.1667, 0.118], ["N", 0.8333, 0.5, 0.118], ["N", 0.0, 0.8333, 0.118], ["N", 1.0, 0.3333, 0.118], ["Ga", 0.1667, 0.6667, 0.1576], ["Ga", 0.3333, 1.0, 0.1576], ["Ga", 0.1667, 0.1667, 0.1576], ["Ga", 0.3333, 0.5, 0.1576], ["Ga", 0.5, 0.8333, 0.1576], ["Ga", 0.5, 0.3333, 0.1576], ["Ga", 0.6667, 0.6667, 0.1576], ["Ga", 0.8333, 1.0, 0.1576], ["Ga", 0.6667, 0.1667, 0.1576], ["Ga", 0.8333, 0.5, 0.1576], ["Ga", 0.0, 0.8333, 0.1576], ["Ga", 1.0, 0.3333, 0.1576], ["N", 0.0, 0.5, 0.1706], ["N", 0.1667, 0.8333, 0.1706], ["N", 0.0, 0.0, 0.1706], ["N", 0.1667, 0.3333, 0.1706], ["N", 0.3333, 0.6667, 0.1706], ["N", 0.3333, 0.1667, 0.1706], ["N", 0.5, 0.5, 0.1706], ["N", 0.6667, 0.8333, 0.1706], ["N", 0.5, 0.0, 0.1706], ["N", 0.6667, 0.3333, 0.1706], ["N", 0.8333, 0.6667, 0.1706], ["N", 0.8333, 0.1667, 0.1706], ["Ga", 0.0, 0.5, 0.2102], ["Ga", 0.1667, 0.8333, 0.2102], ["Ga", 0.0, 0.0, 0.2102], ["Ga", 0.1667, 0.3333, 0.2102], ["Ga", 0.3333, 0.6667, 0.2102], ["Ga", 0.3333, 0.1667, 0.2102], ["Ga", 0.5, 0.5, 0.2102], ["Ga", 0.6667, 0.8333, 0.2102], ["Ga", 0.5, 0.0, 0.2102], ["Ga", 0.6667, 0.3333, 0.2102], ["Ga", 0.8333, 0.6667, 0.2102], ["Ga", 0.8333, 0.1667, 0.2102], ["N", 0.1667, 0.6667, 0.2231], ["N", 0.3333, 1.0, 0.2231], ["N", 0.1667, 0.1667, 0.2231], ["N", 0.3333, 0.5, 0.2231], ["N", 0.5, 0.8333, 0.2231], ["N", 0.5, 0.3333, 0.2231], ["N", 0.6667, 0.6667, 0.2231], ["N", 0.8333, 1.0, 0.2231], ["N", 0.6667, 0.1667, 0.2231], ["N", 0.8333, 0.5, 0.2231], ["N", 0.0, 0.8333, 0.2231], ["N", 1.0, 0.3333, 0.2231], ["H", 0.3333, 1.0, 0.2437], ["H", 0.1667, 0.1667, 0.2437], ["H", 0.3333, 0.5, 0.2437], ["H", 0.5, 0.8333, 0.2437], ["H", 0.6667, 0.6667, 0.2437], ["H", 0.6667, 0.1667, 0.2437], ["H", 0.8333, 0.5, 0.2437], ["H", 0.0, 0.8333, 0.2437], ["H", 1.0, 0.3333, 0.2437], ["O", 0.9317, 0.2862, 0.8358], ["Ca", 0.0769, 0.2574, 0.8068], ["Ca", 0.8485, 0.5185, 0.6312], ["O", 0.8979, 0.8482, 0.7272], ["Ca", 0.3139, 0.4734, 0.6332], ["Ca", 0.4276, 0.6413, 0.9105], ["O", 0.8787, 0.2346, 0.6709], ["N", 0.4963, 0.8356, 0.7949], ["O", 0.4608, 0.6576, 0.6583], ["Ca", 0.0409, 0.1292, 0.9047], ["Ca", 0.296, 0.1039, 0.865], ["O", 0.1042, 0.2829, 0.6444], ["O", 0.2466, 0.114, 0.9084], ["O", 0.3043, 0.6431, 0.6025], ["N", 0.9566, 0.0693, 0.8554], ["N", 0.4086, 0.2325, 0.7837], ["O", 0.5826, 0.2279, 0.6767], ["Si", 0.8585, 0.8355, 0.6177], ["O", 0.6754, 0.8417, 0.9622], ["Ca", 0.071, 0.4206, 0.9356], ["Ca", 0.4144, 0.0877, 0.9326], ["Si", 0.0174, 0.9791, 0.8356], ["Ca", 0.8443, 0.6217, 0.8124], ["Ca", 0.1554, 0.6727, 0.6885], ["O", 0.3338, 0.6738, 0.9603], ["O", 0.166, 0.0976, 0.8183], ["N", 0.3323, 0.1731, 0.6078], ["Si", 0.8438, 0.1306, 0.8495], ["Si", 0.1377, 0.7879, 0.8525], ["O", 0.1512, 0.5692, 0.7591], ["Ca", 0.6322, 0.772, 0.8264], ["O", 0.6124, 0.9397, 0.6606], ["O", 0.6268, 0.2213, 0.7556], ["O", 0.8885, 0.199, 0.921], ["Ca", 0.7351, 0.4326, 0.9389], ["O", 0.405, 0.7866, 0.6974], ["Ca", 0.3214, 0.5953, 0.7849], ["O", 0.4091, 0.2293, 0.9628], ["O", 0.8133, 0.6179, 0.9646], ["Si", 0.7251, 0.1455, 0.7484], ["Ca", 0.4245, 0.0014, 0.7057], ["O", 0.5013, 0.9881, 0.607], ["Si", 0.4361, 0.2392, 0.6771], ["Si", 0.5287, 0.7931, 0.6786], ["Ca", 0.671, 0.0055, 0.9387], ["O", 0.9051, 0.5677, 0.6762], ["O", 0.6416, 0.7832, 0.6983], ["Ca", 0.324, 0.9019, 0.8066], ["O", 0.8201, 0.5009, 0.8561], ["O", 0.7229, 0.8526, 0.6051], ["N", 0.3893, 0.2675, 0.7079], ["O", 0.464, 0.4642, 0.6036], ["O", 0.0419, 0.1473, 0.6906], ["O", 0.7104, 0.0165, 0.8287], ["O", 0.8935, 0.4165, 0.9008], ["Ca", 0.8744, 0.0834, 0.6341], ["Ca", 0.788, 0.3705, 0.6998], ["O", 0.5452, 0.5198, 0.9199], ["O", 0.7106, 0.5678, 0.7241], ["Ca", 0.3925, 0.4798, 0.6956], ["O", 0.6894, 0.7393, 0.7618], ["O", 0.8443, 0.6262, 0.9018], ["O", 0.0313, 0.5287, 0.6056], ["Ca", 0.6139, 0.5008, 0.8756], ["N", 0.7413, 0.1436, 0.874], ["Ca", 0.8954, 0.9559, 0.7712], ["O", 0.9929, 0.9911, 0.6059], ["N", 0.8385, 0.3431, 0.9737], ["O", 0.1797, 0.805, 0.6002], ["Ca", 0.1073, 0.7468, 0.7548], ["Si", 0.7924, 0.7004, 0.7448], ["O", 0.1473, 0.4285, 0.691], ["Si", 0.9181, 0.559, 0.8826], ["O", 0.4871, 0.9691, 0.965], ["Ca", 0.5299, 0.7737, 0.7404], ["O", 0.2154, 0.4309, 0.9013], ["Ca", 0.6905, 0.2856, 0.8408], ["N", 0.8517, 0.6918, 0.6072], ["Ca", 0.455, 0.3953, 0.8204], ["Ca", 0.8178, 0.7151, 0.6864], ["O", 0.6521, 0.2127, 0.9192], ["Ca", 0.1731, 0.1245, 0.6431], ["Ca", 0.5133, 0.9196, 0.8743], ["O", 0.2652, 0.4472, 0.821], ["Si", 0.4754, 0.3298, 0.6189], ["Ca", 0.8005, 0.03, 0.7], ["N", 0.0579, 0.8873, 0.8581], ["O", 0.5907, 0.7626, 0.8745], ["Si", 0.564, 0.2367, 0.7854], ["O", 0.6429, 0.5896, 0.8331], ["N", 0.634, 0.3418, 0.6109], ["O", 0.6729, 0.3797, 0.8003], ["N", 0.4338, 0.349, 0.6522], ["Ca", 0.1573, 0.0544, 0.7184], ["O", 0.8714, 0.8743, 0.6498], ["O", 0.6246, 0.018, 0.7273], ["Ca", 0.3347, 0.3332, 0.933], ["O", 0.2074, 0.9623, 0.7758], ["Si", 0.1762, 0.6693, 0.614], ["O", 0.1667, 0.3275, 0.9608], ["O", 0.8924, 0.8791, 0.8147], ["O", 0.8186, 0.1875, 0.6055], ["O", 0.3151, 0.0711, 0.6683], ["Ca", 0.7413, 0.7215, 0.9375], ["Ca", 0.4949, 0.4001, 0.7452], ["N", 0.1268, 0.1652, 0.7659], ["O", 0.8617, 0.2519, 0.7306], ["Si", 0.23, 0.1169, 0.7826], ["Si", 0.0453, 0.2819, 0.6753], ["N", 0.0907, 0.661, 0.877], ["O", 0.3832, 0.5247, 0.7411], ["N", 0.2097, 0.8431, 0.955], ["O", 0.1945, 0.8605, 0.7151], ["O", 0.2156, 0.7157, 0.6447], ["O", 0.4948, 0.2908, 0.8555], ["O", 0.5572, 0.1057, 0.8042], ["Si", 0.6308, 0.0011, 0.7984], ["Ca", 0.6543, 0.1693, 0.6352], ["Si", 0.3533, 0.8246, 0.9482], ["Ca", 0.123, 0.3775, 0.7387], ["Ca", 0.32, 0.9682, 0.629], ["Ca", 0.0835, 0.848, 0.9157], ["O", 0.9152, 0.9101, 0.9164], ["O", 0.1109, 0.7251, 0.8217], ["Si", 0.7912, 0.2392, 0.9025], ["Ca", 0.5189, 0.8068, 0.6217], ["Ca", 0.1453, 0.4711, 0.8596], ["O", 0.3119, 0.9062, 0.8534], ["Ca", 0.8244, 0.8248, 0.8776], ["N", 0.427, 0.8604, 0.917], ["N", 0.7632, 0.0799, 0.7759], ["O", 0.8884, 0.6781, 0.7667]]}, "structure_after_r2scan": {"lattice_angstrom": [[9.567, 5.524, 0.0], [-9.567, 5.524, 0.0], [0.0, 0.0, 49.433]], "sites_fractional": [["Ga", 0.9971, 0.5003, 0.5681], ["Ga", 0.1652, 0.8327, 0.5646], ["Ga", 0.9996, 1.0, 0.5676], ["Ga", 0.165, 0.3319, 0.5601], ["Ga", 0.3288, 0.665, 0.5655], ["Ga", 0.3345, 0.166, 0.5699], ["Ga", 0.4988, 0.4963, 0.567], ["Ga", 0.6754, 0.8356, 0.5669], ["Ga", 0.5001, 0.0036, 0.5699], ["Ga", 0.6592, 0.3341, 0.5732], ["Ga", 0.8339, 0.6663, 0.5706], ["Ga", 0.8251, 0.1682, 0.5691], ["N", 0.1634, 0.6629, 0.5531], ["N", 0.334, 0.0001, 0.5547], ["N", 0.1659, 0.165, 0.5547], ["N", 0.3326, 0.5006, 0.5539], ["N", 0.502, 0.8329, 0.5565], ["N", 0.4979, 0.3317, 0.5543], ["N", 0.6657, 0.6647, 0.555], ["N", 0.8356, 0.0059, 0.5546], ["N", 0.6616, 0.1701, 0.5555], ["N", 0.8299, 0.4977, 0.5565], ["N", 0.9986, 0.8344, 0.5542], ["N", 0.9975, 0.3338, 0.5552], ["Ga", 0.1655, 0.6658, 0.5143], ["Ga", 0.3347, 0.001, 0.5155], ["Ga", 0.1672, 0.164, 0.5146], ["Ga", 0.3355, 0.5016, 0.514], ["Ga", 0.5014, 0.835, 0.5158], ["Ga", 0.5008, 0.3324, 0.5157], ["Ga", 0.6673, 0.6662, 0.5155], ["Ga", 0.834, 0.0016, 0.5152], ["Ga", 0.6651, 0.1681, 0.5163], ["Ga", 0.831, 0.499, 0.5166], ["Ga", 0.9988, 0.8326, 0.5151], ["Ga", 0.9971, 0.3334, 0.5147], ["N", 0.0, 0.5, 0.5021], ["N", 0.1667, 0.8333, 0.5021], ["N", 0.0, 0.0, 0.5021], ["N", 0.1667, 0.3333, 0.5021], ["N", 0.3333, 0.6667, 0.5021], ["N", 0.3333, 0.1667, 0.5021], ["N", 0.5, 0.5, 0.5021], ["N", 0.6667, 0.8333, 0.5021], ["N", 0.5, 0.0, 0.5021], ["N", 0.6667, 0.3333, 0.5021], ["N", 0.8333, 0.6667, 0.5021], ["N", 0.8333, 0.1667, 0.5021], ["Ga", 0.0, 0.5, 0.4625], ["Ga", 0.1667, 0.8333, 0.4625], ["Ga", 0.0, 0.0, 0.4625], ["Ga", 0.1667, 0.3333, 0.4625], ["Ga", 0.3333, 0.6667, 0.4625], ["Ga", 0.3333, 0.1667, 0.4625], ["Ga", 0.5, 0.5, 0.4625], ["Ga", 0.6667, 0.8333, 0.4625], ["Ga", 0.5, 0.0, 0.4625], ["Ga", 0.6667, 0.3333, 0.4625], ["Ga", 0.8333, 0.6667, 0.4625], ["Ga", 0.8333, 0.1667, 0.4625], ["N", 0.1667, 0.6667, 0.4496], ["N", 0.3333, 1.0, 0.4496], ["N", 0.1667, 0.1667, 0.4496], ["N", 0.3333, 0.5, 0.4496], ["N", 0.5, 0.8333, 0.4496], ["N", 0.5, 0.3333, 0.4496], ["N", 0.6667, 0.6667, 0.4496], ["N", 0.8333, 1.0, 0.4496], ["N", 0.6667, 0.1667, 0.4496], ["N", 0.8333, 0.5, 0.4496], ["N", 0.0, 0.8333, 0.4496], ["N", 1.0, 0.3333, 0.4496], ["Ga", 0.1667, 0.6667, 0.41], ["Ga", 0.3333, 1.0, 0.41], ["Ga", 0.1667, 0.1667, 0.41], ["Ga", 0.3333, 0.5, 0.41], ["Ga", 0.5, 0.8333, 0.41], ["Ga", 0.5, 0.3333, 0.41], ["Ga", 0.6667, 0.6667, 0.41], ["Ga", 0.8333, 1.0, 0.41], ["Ga", 0.6667, 0.1667, 0.41], ["Ga", 0.8333, 0.5, 0.41], ["Ga", 0.0, 0.8333, 0.41], ["Ga", 1.0, 0.3333, 0.41], ["N", 0.0, 0.5, 0.397], ["N", 0.1667, 0.8333, 0.397], ["N", 0.0, 0.0, 0.397], ["N", 0.1667, 0.3333, 0.397], ["N", 0.3333, 0.6667, 0.397], ["N", 0.3333, 0.1667, 0.397], ["N", 0.5, 0.5, 0.397], ["N", 0.6667, 0.8333, 0.397], ["N", 0.5, 0.0, 0.397], ["N", 0.6667, 0.3333, 0.397], ["N", 0.8333, 0.6667, 0.397], ["N", 0.8333, 0.1667, 0.397], ["Ga", 0.0, 0.5, 0.3574], ["Ga", 0.1667, 0.8333, 0.3574], ["Ga", 0.0, 0.0, 0.3574], ["Ga", 0.1667, 0.3333, 0.3574], ["Ga", 0.3333, 0.6667, 0.3574], ["Ga", 0.3333, 0.1667, 0.3574], ["Ga", 0.5, 0.5, 0.3574], ["Ga", 0.6667, 0.8333, 0.3574], ["Ga", 0.5, 0.0, 0.3574], ["Ga", 0.6667, 0.3333, 0.3574], ["Ga", 0.8333, 0.6667, 0.3574], ["Ga", 0.8333, 0.1667, 0.3574], ["N", 0.1667, 0.6667, 0.3445], ["N", 0.3333, 1.0, 0.3445], ["N", 0.1667, 0.1667, 0.3445], ["N", 0.3333, 0.5, 0.3445], ["N", 0.5, 0.8333, 0.3445], ["N", 0.5, 0.3333, 0.3445], ["N", 0.6667, 0.6667, 0.3445], ["N", 0.8333, 1.0, 0.3445], ["N", 0.6667, 0.1667, 0.3445], ["N", 0.8333, 0.5, 0.3445], ["N", 0.0, 0.8333, 0.3445], ["N", 1.0, 0.3333, 0.3445], ["H", 0.3333, 1.0, 0.3238], ["H", 0.1667, 0.1667, 0.3238], ["H", 0.3333, 0.5, 0.3238], ["H", 0.5, 0.8333, 0.3238], ["H", 0.6667, 0.6667, 0.3238], ["H", 0.6667, 0.1667, 0.3238], ["H", 0.8333, 0.5, 0.3238], ["H", 0.0, 0.8333, 0.3238], ["H", 1.0, 0.3333, 0.3238], ["Ga", 0.9836, 0.4864, 0.9999], ["Ga", 0.1659, 0.8318, 0.9942], ["Ga", 0.0005, 0.0032, 0.0052], ["Ga", 0.1649, 0.3294, 0.9978], ["Ga", 0.3286, 0.6624, 0.9988], ["Ga", 0.347, 0.1721, 0.9971], ["Ga", 0.507, 0.5017, 0.0058], ["Ga", 0.6634, 0.8364, 0.9981], ["Ga", 0.4927, 0.9927, 0.0006], ["Ga", 0.6896, 0.3377, 0.0002], ["Ga", 0.8272, 0.6605, 0.9993], ["Ga", 0.8364, 0.1922, 0.9983], ["N", 0.1591, 0.6611, 0.0109], ["N", 0.3285, 0.999, 0.012], ["N", 0.1745, 0.1675, 0.0117], ["N", 0.3347, 0.4971, 0.0115], ["N", 0.495, 0.8272, 0.0132], ["N", 0.5133, 0.337, 0.0126], ["N", 0.6683, 0.6739, 0.0135], ["N", 0.834, 0.0105, 0.0106], ["N", 0.659, 0.1584, 0.0136], ["N", 0.8359, 0.5077, 0.016], ["N", 0.9982, 0.8325, 0.0105], ["N", 0.0088, 0.335, 0.0146], ["Ga", 0.1646, 0.6658, 0.0508], ["Ga", 0.332, 0.9994, 0.0513], ["Ga", 0.1697, 0.1688, 0.0521], ["Ga", 0.3317, 0.5001, 0.0522], ["Ga", 0.4992, 0.8324, 0.0521], ["Ga", 0.5022, 0.332, 0.0525], ["Ga", 0.6686, 0.6692, 0.0529], ["Ga", 0.8317, 0.0022, 0.0518], ["Ga", 0.6653, 0.1651, 0.0526], ["Ga", 0.8339, 0.5008, 0.0538], ["Ga", 0.0008, 0.8311, 0.0517], ["Ga", 0.001, 0.3338, 0.0528], ["N", 0.0, 0.5, 0.0655], ["N", 0.1667, 0.8333, 0.0655], ["N", 0.0, 0.0, 0.0655], ["N", 0.1667, 0.3333, 0.0655], ["N", 0.3333, 0.6667, 0.0655], ["N", 0.3333, 0.1667, 0.0655], ["N", 0.5, 0.5, 0.0655], ["N", 0.6667, 0.8333, 0.0655], ["N", 0.5, 0.0, 0.0655], ["N", 0.6667, 0.3333, 0.0655], ["N", 0.8333, 0.6667, 0.0655], ["N", 0.8333, 0.1667, 0.0655], ["Ga", 0.0, 0.5, 0.1051], ["Ga", 0.1667, 0.8333, 0.1051], ["Ga", 0.0, 0.0, 0.1051], ["Ga", 0.1667, 0.3333, 0.1051], ["Ga", 0.3333, 0.6667, 0.1051], ["Ga", 0.3333, 0.1667, 0.1051], ["Ga", 0.5, 0.5, 0.1051], ["Ga", 0.6667, 0.8333, 0.1051], ["Ga", 0.5, 0.0, 0.1051], ["Ga", 0.6667, 0.3333, 0.1051], ["Ga", 0.8333, 0.6667, 0.1051], ["Ga", 0.8333, 0.1667, 0.1051], ["N", 0.1667, 0.6667, 0.118], ["N", 0.3333, 1.0, 0.118], ["N", 0.1667, 0.1667, 0.118], ["N", 0.3333, 0.5, 0.118], ["N", 0.5, 0.8333, 0.118], ["N", 0.5, 0.3333, 0.118], ["N", 0.6667, 0.6667, 0.118], ["N", 0.8333, 1.0, 0.118], ["N", 0.6667, 0.1667, 0.118], ["N", 0.8333, 0.5, 0.118], ["N", 0.0, 0.8333, 0.118], ["N", 1.0, 0.3333, 0.118], ["Ga", 0.1667, 0.6667, 0.1576], ["Ga", 0.3333, 1.0, 0.1576], ["Ga", 0.1667, 0.1667, 0.1576], ["Ga", 0.3333, 0.5, 0.1576], ["Ga", 0.5, 0.8333, 0.1576], ["Ga", 0.5, 0.3333, 0.1576], ["Ga", 0.6667, 0.6667, 0.1576], ["Ga", 0.8333, 1.0, 0.1576], ["Ga", 0.6667, 0.1667, 0.1576], ["Ga", 0.8333, 0.5, 0.1576], ["Ga", 0.0, 0.8333, 0.1576], ["Ga", 1.0, 0.3333, 0.1576], ["N", 0.0, 0.5, 0.1706], ["N", 0.1667, 0.8333, 0.1706], ["N", 0.0, 0.0, 0.1706], ["N", 0.1667, 0.3333, 0.1706], ["N", 0.3333, 0.6667, 0.1706], ["N", 0.3333, 0.1667, 0.1706], ["N", 0.5, 0.5, 0.1706], ["N", 0.6667, 0.8333, 0.1706], ["N", 0.5, 0.0, 0.1706], ["N", 0.6667, 0.3333, 0.1706], ["N", 0.8333, 0.6667, 0.1706], ["N", 0.8333, 0.1667, 0.1706], ["Ga", 0.0, 0.5, 0.2102], ["Ga", 0.1667, 0.8333, 0.2102], ["Ga", 0.0, 0.0, 0.2102], ["Ga", 0.1667, 0.3333, 0.2102], ["Ga", 0.3333, 0.6667, 0.2102], ["Ga", 0.3333, 0.1667, 0.2102], ["Ga", 0.5, 0.5, 0.2102], ["Ga", 0.6667, 0.8333, 0.2102], ["Ga", 0.5, 0.0, 0.2102], ["Ga", 0.6667, 0.3333, 0.2102], ["Ga", 0.8333, 0.6667, 0.2102], ["Ga", 0.8333, 0.1667, 0.2102], ["N", 0.1667, 0.6667, 0.2231], ["N", 0.3333, 1.0, 0.2231], ["N", 0.1667, 0.1667, 0.2231], ["N", 0.3333, 0.5, 0.2231], ["N", 0.5, 0.8333, 0.2231], ["N", 0.5, 0.3333, 0.2231], ["N", 0.6667, 0.6667, 0.2231], ["N", 0.8333, 1.0, 0.2231], ["N", 0.6667, 0.1667, 0.2231], ["N", 0.8333, 0.5, 0.2231], ["N", 0.0, 0.8333, 0.2231], ["N", 1.0, 0.3333, 0.2231], ["H", 0.3333, 1.0, 0.2437], ["H", 0.1667, 0.1667, 0.2437], ["H", 0.3333, 0.5, 0.2437], ["H", 0.5, 0.8333, 0.2437], ["H", 0.6667, 0.6667, 0.2437], ["H", 0.6667, 0.1667, 0.2437], ["H", 0.8333, 0.5, 0.2437], ["H", 0.0, 0.8333, 0.2437], ["H", 1.0, 0.3333, 0.2437], ["O", 0.8865, 0.2657, 0.8357], ["Ca", 0.0394, 0.2487, 0.8073], ["Ca", 0.8428, 0.5286, 0.6349], ["O", 0.8762, 0.823, 0.7323], ["Ca", 0.315, 0.4783, 0.6346], ["Ca", 0.387, 0.6154, 0.9146], ["O", 0.8644, 0.2431, 0.6654], ["N", 0.4576, 0.8306, 0.7912], ["O", 0.4565, 0.6655, 0.6605], ["Ca", 0.0042, 0.1067, 0.9019], ["Ca", 0.2603, 0.0851, 0.8639], ["O", 0.1015, 0.2849, 0.6456], ["O", 0.2109, 0.0879, 0.9078], ["O", 0.3001, 0.6467, 0.604], ["N", 0.9152, 0.0473, 0.8531], ["N", 0.3725, 0.2282, 0.7848], ["O", 0.5674, 0.2371, 0.6793], ["Si", 0.8515, 0.8368, 0.6177], ["O", 0.6615, 0.8325, 0.9618], ["Ca", 0.0229, 0.384, 0.9364], ["Ca", 0.3893, 0.0716, 0.9309], ["Si", 0.9838, 0.9682, 0.8323], ["Ca", 0.8149, 0.5968, 0.8137], ["Ca", 0.1226, 0.6661, 0.6908], ["O", 0.3188, 0.6679, 0.961], ["O", 0.1349, 0.0973, 0.8172], ["N", 0.3345, 0.1726, 0.6074], ["Si", 0.8005, 0.1068, 0.8481], ["Si", 0.1021, 0.7698, 0.8503], ["O", 0.1069, 0.5762, 0.754], ["Ca", 0.627, 0.7644, 0.8108], ["O", 0.5718, 0.9454, 0.6625], ["O", 0.5965, 0.2321, 0.7569], ["O", 0.8482, 0.1714, 0.92], ["Ca", 0.6829, 0.4138, 0.9384], ["O", 0.3764, 0.7744, 0.6996], ["Ca", 0.2595, 0.5924, 0.7848], ["O", 0.3988, 0.2213, 0.9619], ["O", 0.7739, 0.599, 0.9651], ["Si", 0.6859, 0.15, 0.7484], ["Ca", 0.389, 0.9935, 0.7044], ["O", 0.5016, 0.9923, 0.6071], ["Si", 0.4201, 0.2452, 0.6776], ["Si", 0.5076, 0.7997, 0.6809], ["Ca", 0.6335, 0.965, 0.9328], ["O", 0.8748, 0.5783, 0.6806], ["O", 0.6338, 0.8149, 0.7003], ["Ca", 0.2858, 0.8958, 0.8048], ["O", 0.7789, 0.481, 0.8563], ["O", 0.7163, 0.8533, 0.6048], ["N", 0.361, 0.2741, 0.7071], ["O", 0.4579, 0.4647, 0.6034], ["O", 0.0027, 0.153, 0.693], ["O", 0.6677, 0.9935, 0.8269], ["O", 0.87, 0.3924, 0.8975], ["Ca", 0.88, 0.0923, 0.6327], ["Ca", 0.7306, 0.4019, 0.7082], ["O", 0.5109, 0.489, 0.9218], ["O", 0.6573, 0.5616, 0.725], ["Ca", 0.3659, 0.4918, 0.6982], ["O", 0.6599, 0.7365, 0.7648], ["O", 0.8053, 0.5939, 0.9032], ["O", 0.0229, 0.5298, 0.606], ["Ca", 0.5771, 0.4914, 0.8768], ["N", 0.6985, 0.1137, 0.8736], ["Ca", 0.8705, 0.9685, 0.7666], ["O", 0.9884, 0.9921, 0.6058], ["N", 0.8376, 0.3443, 0.9733], ["O", 0.1798, 0.8081, 0.601], ["Ca", 0.0534, 0.7495, 0.7522], ["Si", 0.7503, 0.6807, 0.7479], ["O", 0.1234, 0.4337, 0.6903], ["Si", 0.8814, 0.5369, 0.8822], ["O", 0.4716, 0.9591, 0.9636], ["Ca", 0.4994, 0.7806, 0.7426], ["O", 0.1749, 0.402, 0.9018], ["Ca", 0.644, 0.264, 0.8425], ["N", 0.8489, 0.6944, 0.6076], ["Ca", 0.4189, 0.3943, 0.822], ["Ca", 0.8003, 0.7367, 0.6891], ["O", 0.6223, 0.2048, 0.9175], ["Ca", 0.1738, 0.1297, 0.6409], ["Ca", 0.4736, 0.8818, 0.8729], ["O", 0.2234, 0.4421, 0.8209], ["Si", 0.4723, 0.3323, 0.6188], ["Ca", 0.7572, 0.0674, 0.6976], ["N", 0.0211, 0.869, 0.8531], ["O", 0.5677, 0.747, 0.8861], ["Si", 0.5276, 0.2344, 0.7868], ["O", 0.6132, 0.5966, 0.8348], ["N", 0.6338, 0.3492, 0.6113], ["O", 0.6317, 0.3707, 0.8038], ["N", 0.423, 0.3497, 0.6513], ["Ca", 0.1372, 0.068, 0.7184], ["O", 0.8571, 0.8757, 0.6495], ["O", 0.5809, 0.0231, 0.728], ["Ca", 0.2979, 0.3049, 0.9323], ["O", 0.1669, 0.959, 0.7751], ["Si", 0.1676, 0.6686, 0.6151], ["O", 0.1441, 0.315, 0.9615], ["O", 0.8705, 0.8822, 0.8086], ["O", 0.8131, 0.1877, 0.6049], ["O", 0.3048, 0.0759, 0.6679], ["Ca", 0.7116, 0.7046, 0.9348], ["Ca", 0.4385, 0.3891, 0.7474], ["N", 0.0999, 0.1702, 0.7646], ["O", 0.8181, 0.2566, 0.7294], ["Si", 0.1949, 0.1151, 0.7826], ["Si", 0.0258, 0.2869, 0.6744], ["N", 0.0515, 0.6478, 0.8759], ["O", 0.3438, 0.5269, 0.7431], ["N", 0.1881, 0.834, 0.9562], ["O", 0.1624, 0.8665, 0.7135], ["O", 0.1923, 0.7073, 0.6464], ["O", 0.4537, 0.2826, 0.8564], ["O", 0.5192, 0.0981, 0.8042], ["Si", 0.5915, 0.9948, 0.797], ["Ca", 0.6556, 0.1801, 0.6367], ["Si", 0.329, 0.814, 0.9484], ["Ca", 0.0793, 0.3787, 0.7373], ["Ca", 0.3211, 0.9687, 0.6303], ["Ca", 0.0585, 0.8292, 0.915], ["O", 0.8889, 0.8872, 0.9131], ["O", 0.0815, 0.7012, 0.8198], ["Si", 0.7567, 0.2182, 0.9011], ["Ca", 0.5177, 0.8134, 0.6232], ["Ca", 0.1002, 0.4517, 0.8612], ["O", 0.2757, 0.8877, 0.852], ["Ca", 0.7869, 0.8052, 0.874], ["N", 0.3864, 0.8413, 0.9164], ["N", 0.7269, 0.0805, 0.775], ["O", 0.8284, 0.6267, 0.7678]]}, "definitions": "The barrier for holes is the channel's valence edge less the insulator's, and that for electrons is the insulator's conduction edge less the channel's. By our own rule, the glass's valence edge passes over one filled level for every 20 anions, which in oxides usually puts it 0.2 to 0.7 eV under the highest, and with nitrogen can put it further. Its conduction edge passes over up to as many empty levels that are spread over fewer than ten atoms.", "run_times": ["r²SCAN and HSE06 on the channel's crystal (4 atoms): 11 s on 16 vCPUs (Intel Xeon).", "melt, quench and vibrations of the glass with PET-MAD, 6 runs (116 atoms): 1,782 to 2,125 s each on 4 vCPUs (AMD EPYC).", "r²SCAN relaxation of the glass in the DFT code, 6 runs (116 atoms): 128 to 1,029 s each on 16 vCPUs (AMD EPYC, Intel Xeon).", "levels of the glass in the DFT code, once with HSE06 and twice with dielectric-dependent PBE0, 6 runs (116 atoms): 261 to 667 s each on 16 vCPUs (AMD EPYC, Intel Xeon).", "melt and quench of the insulator on the channel with PET-MAD, 10 runs (300 atoms): 845 to 1,968 s each on 16 vCPUs (AMD EPYC, Intel Xeon).", "r²SCAN relaxation of the stack in the DFT code, 10 runs (390 atoms): 412 to 1,618 s each on 16 vCPUs (AMD EPYC, Intel Xeon)."]}